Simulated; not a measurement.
{"formula": "CaHfZn2", "space_group": "P4/mmm", "property": "optical response and colour of a metal", "method": {"name": "r²SCAN", "program": "dft", "known_error": "In our tests on 21 metals, its reflectance near 633 nm missed the measured one by 4 percentage points in the median, but by 19 to 28 in copper, TiN and AuAl₂, and in an earlier test by 38 in VN."}, "notes": ["The spectrum is that of independent particles, without local fields or spin–orbit coupling. The free electrons' damping isn't calculated, but taken as 0.1 eV. The transitions between bands are smeared by 0.1 eV, and their lifetimes, which would smooth peaks and dips, are left out.", "A reflectance is a flat surface's at normal incidence, and the colour is that of its mirror reflection in daylight. They and ε are means over polarisations. The film is free-standing and has that mean ε, and the sunlight is AM1.5G. The sphere is far smaller than the wavelength, and a value for a range is a mean over photon energy.", "The lowest plasmon is taken as the first energy at which ε₁ rises through zero with an ε₂ under 2, or under 5 if that zero is sharp. The strongest peak of energy loss can lie far higher. Over 8 eV ε₁ often grazes zero, so the plasmon can be many eV wide, and another zero could have counted. Its energy hasn't been tested against measurement."], "values": {"unscreened_plasma_energy_of_free_electrons_eV": 3.94, "least_unscreened_plasma_energy_over_polarisations_eV": 2.41, "polarisation_of_plasmon_and_onset": "across c", "lowest_plasmon_eV": 13.36, "interband_onset_eV": null, "reflectance_percent": {"450 nm": 52, "550 nm": 54, "633 nm": 53, "650 nm": 54}, "permittivity_at_633_nm": {"ε1": 0.26, "ε2": 20}, "interband_ε2": {"0.5 eV": 12, "0.75 eV": 29, "1 eV": 26, "1.25 eV": 22, "1.5 eV": 20, "2 eV": 19, "3 eV": 11, "5 eV": 5.6}, "colour_CIELAB": {"L*": 78, "a*": -3, "b*": 2, "C*": 3}, "sunlight_absorbed_by_an_opaque_piece_percent": 45, "daylight_through_a_10_nm_film_percent": 24, "width_of_hyperbolic_range_eV": 0.09, "absorption_of_a_small_sphere_in_water_um2_per_um3": {"400 to 700 nm": 18, "700 to 1350 nm": 6.0}, "mean_interband_ε2_from_800_to_2500_nm": 23}, "structure": {"cell": {"a": 3.416, "c": 6.997}, "sites": [["Ca", "1a", 0, 0, 0], ["Hf", "1b", 0, 0, 0.5], ["Zn", "2h", 0.5, 0.5, 0.2896]], "relaxed_in": "r²SCAN", "starting_structure": "a calculated one from the Alexandria database"}, "ground_state": {"method": "r²SCAN", "program": "dft", "energy_above_hull_meV_per_atom": 63, "magnetic_order": "none"}, "notes_on_the_results": {"notes": ["The free electrons' plasma energy is 3.94 eV (4.5 across c and 2.4 along c). The plasmon is given for light polarised across c, where the crystal conducts best. That polarisation's ε₁ first rises through zero at 1.13 eV, but with an ε₂ of 21 that is too damped to count as a plasmon. The lowest zero that is sharp, or has little loss, is the plasmon at 13.36 eV.", "Up to 8 eV, the mean ε₂ of the transitions between bands has local peaks of 30 at 0.8 eV and 5.8 at 7.0 eV. For light polarised across c, the ε₂ of the transitions between bands is already over 1 at 0.3 eV, the lowest energy that is looked at, so no onset is given. A clear window, in which it stays under 1 just above the plasmon, is looked for only where the plasmon lies under 5 eV.", "At 633 nm, by axis, ε is 1.8 + 18i across c and −2.9 + 23i along c. Depending on the polarisation, it reflects 51% across c and 58% along c, a contrast of 8 points by the unrounded values.", "The absorption of a small sphere of it in water has no strong, clear peak between 0.5 and 5 eV, but rises to 90 μm² per μm³ by 5 eV. The sphere's plasmon needs ε₁ near −3.5 and a small ε₂.", "From 0.43 eV to 0.52 eV the crystal is hyperbolic: ε₁ is negative for one polarisation and positive for another, and in both larger in size than ε₂. The loss matters least at 0.45 eV, where ε is −55 + 32i across c and 13 + 8.1i along c. Its lower end is set by the positive ε₁, and just beyond it ε is 7.9 + 9.0i along c. Its upper end is set by the negative ε₁, and just beyond it ε is −30 + 32i across c."]}, "run_times": {"this_property": ["r²SCAN single point with independent-particle optics (4 atoms, 810 k-points, 405-point k-mesh for the optics, 66 bands, k·p interpolation between the k-points): 39 s on 4 vCPUs (Intel Xeon)."]}}